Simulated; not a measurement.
{"material": "amorphous Sc₂Si₂O₇ on Ge", "family": "amorphous insulators on silicon, germanium and other cubic channels", "design": {"channel": "Ge", "host": "Sc", "guest": "Si", "share": 0.5, "nitrogen": 0}, "what": "one periodic stack of amorphous Sc₂Si₂O₇ and Ge(001), with two interfaces", "formula": "Sc24Ge88O100Si24", "method": "A stack is periodic, with two abrupt interfaces on Ge(001), and has no native oxide, interlayer, hydrogen or fixed charge. The insulator has just enough extra anions to take the electrons of the faces' cut bonds. The insulator was melted and quenched between the faces by the learned potential PET-MAD, with every mass set to 25 u, under restraints that keep the channel whole, its back bonds free of anions, the anions apart and the film unpolarised. Then r²SCAN relaxed it for up to about eight steps at one k-point, with the channel's inner planes held, and lined up the two sides by the potentials at their atoms. The insulator's edges are medians over 6 cells of the glass alone, which PET-MAD quenched and r²SCAN relaxed. They are from PBE0 with 1/ε∞ of exact exchange, in one snapshot of PET-MAD's zero-point and 300 K vibrations. The channel's edges are HSE06's at r²SCAN's lattice, with the valence edge raised as spin–orbit coupling raises r²SCAN's. The code is our DFT code, but for the channel's lattice and spin–orbit shift and the glass's ε∞, which are VASP's.", "check_against_measurements": {"summary": "This method failed its check, against internal photoemission from one group on 12 channels and photoemission from seven groups on silicon. Between channels, a change in the insulator's conduction edge over the channel's valence edge was 0.68 eV off (root mean square), where 0.5 was allowed and predicting no change gives 0.70. A change of insulator was 0.69 eV off for electrons, against 0.64, and 0.87 for holes, against 0.92. Without silica, both were about twice as far off as predicting no change. Against internal photoemission, the conduction edges of insulators other than silica lay 0.5 eV too low on silicon, on average, and 0.5 eV too high on germanium. Barriers for holes were 0.7 eV too high on average, and Al₂O₃'s and HfO₂'s on silicon 0.9 to 2.3 eV too high. Nine of the alloy channels weren't compared, SiGe among them. The channel's gap, which the barrier for electrons subtracts, is unchecked, as are the density, the permittivity and the bonds.", "properties": {}}, "caveats": ["The potential feels no long-range field, and it sets where the ions near the interface end up, and so the interface's dipole. Melting eight pairs again in r²SCAN moved their mean barriers by up to 0.7 eV, and the standard errors leave that out.", "A stack has a gap if r²SCAN gives it over 0.3 eV at its one k-point. The others are averaged in, and the mean is unsound if they are the majority.", "By our own rule, a cell is partly crystallised if its cations' strongest Bragg peak is over half a perfect crystal's. Glassy ones have 0.15 to 0.4 of it, and some lie between.", "The hybrid's gaps of these glasses can miss those of real films by about 2 eV either way. Silica's is 9.9 eV against a measured 8.9 (Afanas'ev and Stesmans, 2000)."], "this_stack": {"electron_barrier_ev": 3.386, "hole_barrier_ev": 3.458, "r2scan_gap_at_one_k_point_ev": 0.091}, "mean_of_all_stacks": {"electron_barrier_ev": 3.329, "hole_barrier_ev": 3.513, "percent_with_a_gap": 80.0}, "partly_crystallised": false, "strongest_bragg_peak_of_the_cations": 0.17, "mean_atom_of_the_channel_faces": {"bonds_to_insulator_anions": 1.938, "bonds_to_insulator_cations": 0.062, "bonds_along_the_face": 0.0, "share_with_under_four_bonds": 0.25}, "largest_force_left_ev_angstrom": 0.719, "quench_ps": 13.8, "structure_from_learned_potential": {"lattice_angstrom": [[11.361, 0.0, 0.0], [0.0, 11.361, 0.0], [0.0, 0.0, 33.166]], "sites_fractional": [["Ge", 0.0036, 0.0079, 0.4185], ["Ge", 0.2141, 0.2133, 0.4299], ["Ge", 0.0262, 0.5361, 0.4427], ["Ge", 0.2369, 0.7232, 0.4134], ["Ge", 0.5015, 0.9996, 0.4359], ["Ge", 0.7644, 0.2735, 0.4312], ["Ge", 0.4698, 0.507, 0.4365], ["Ge", 0.801, 0.7946, 0.4325], ["Ge", 0.1147, 0.3783, 0.3897], ["Ge", 0.3677, 0.1139, 0.3883], ["Ge", 0.1226, 0.873, 0.3794], ["Ge", 0.3781, 0.6034, 0.3775], ["Ge", 0.6136, 0.387, 0.3918], ["Ge", 0.8712, 0.1397, 0.3834], ["Ge", 0.637, 0.8812, 0.3896], ["Ge", 0.8837, 0.626, 0.3902], ["Ge", 0.0024, 0.2555, 0.3424], ["Ge", 0.2513, 0.9987, 0.3412], ["Ge", 0.9953, 0.7456, 0.3415], ["Ge", 0.2404, 0.4869, 0.3408], ["Ge", 0.4989, 0.2496, 0.3469], ["Ge", 0.751, 0.0049, 0.3431], ["Ge", 0.5043, 0.7524, 0.3445], ["Ge", 0.7492, 0.5003, 0.3466], ["Ge", 0.125, 0.125, 0.2997], ["Ge", 0.375, 0.375, 0.2997], ["Ge", 0.125, 0.625, 0.2997], ["Ge", 0.375, 0.875, 0.2997], ["Ge", 0.625, 0.125, 0.2997], ["Ge", 0.875, 0.375, 0.2997], ["Ge", 0.625, 0.625, 0.2997], ["Ge", 0.875, 0.875, 0.2997], ["Ge", 0.0, 0.0, 0.2569], ["Ge", 0.25, 0.25, 0.2569], ["Ge", 0.0, 0.5, 0.2569], ["Ge", 0.25, 0.75, 0.2569], ["Ge", 0.5, 0.0, 0.2569], ["Ge", 0.75, 0.25, 0.2569], ["Ge", 0.5, 0.5, 0.2569], ["Ge", 0.75, 0.75, 0.2569], ["Ge", 0.125, 0.375, 0.2141], ["Ge", 0.375, 0.125, 0.2141], ["Ge", 0.125, 0.875, 0.2141], ["Ge", 0.375, 0.625, 0.2141], ["Ge", 0.625, 0.375, 0.2141], ["Ge", 0.875, 0.125, 0.2141], ["Ge", 0.625, 0.875, 0.2141], ["Ge", 0.875, 0.625, 0.2141], ["Ge", 0.0, 0.25, 0.1713], ["Ge", 0.25, 0.0, 0.1713], ["Ge", 0.0, 0.75, 0.1713], ["Ge", 0.25, 0.5, 0.1713], ["Ge", 0.5, 0.25, 0.1713], ["Ge", 0.75, 0.0, 0.1713], ["Ge", 0.5, 0.75, 0.1713], ["Ge", 0.75, 0.5, 0.1713], ["Ge", 0.125, 0.125, 0.1285], ["Ge", 0.375, 0.375, 0.1285], ["Ge", 0.125, 0.625, 0.1285], ["Ge", 0.375, 0.875, 0.1285], ["Ge", 0.625, 0.125, 0.1285], ["Ge", 0.875, 0.375, 0.1285], ["Ge", 0.625, 0.625, 0.1285], ["Ge", 0.875, 0.875, 0.1285], ["Ge", 0.9969, 0.0001, 0.0837], ["Ge", 0.2502, 0.2501, 0.0828], ["Ge", 0.9956, 0.503, 0.0852], ["Ge", 0.2565, 0.7476, 0.0873], ["Ge", 0.4972, 0.0017, 0.084], ["Ge", 0.7565, 0.2453, 0.087], ["Ge", 0.5021, 0.4994, 0.0842], ["Ge", 0.7521, 0.7513, 0.0823], ["Ge", 0.1221, 0.3811, 0.0426], ["Ge", 0.3743, 0.1254, 0.0369], ["Ge", 0.1299, 0.8688, 0.0467], ["Ge", 0.3895, 0.6378, 0.0427], ["Ge", 0.6174, 0.3531, 0.0455], ["Ge", 0.8608, 0.1154, 0.0398], ["Ge", 0.6435, 0.8981, 0.041], ["Ge", 0.8669, 0.6138, 0.0381], ["Ge", 0.9618, 0.2779, 0.0045], ["Ge", 0.2511, 0.9755, 0.9972], ["Ge", 0.0392, 0.7158, 0.004], ["Ge", 0.2563, 0.5155, 0.0035], ["Ge", 0.5573, 0.1935, 0.9983], ["Ge", 0.7228, 0.0353, 0.9822], ["Ge", 0.5, 0.789, 0.9999], ["Ge", 0.7739, 0.4971, 0.9765], ["O", 0.1835, 0.5726, 0.7299], ["O", 0.7186, 0.1487, 0.8967], ["O", 0.7583, 0.7506, 0.4818], ["O", 0.3837, 0.8917, 0.9975], ["O", 0.2828, 0.2633, 0.4754], ["O", 0.5337, 0.5454, 0.8324], ["O", 0.9469, 0.2937, 0.9004], ["O", 0.8588, 0.562, 0.9409], ["O", 0.2458, 0.1326, 0.8285], ["O", 0.7482, 0.1768, 0.4729], ["O", 0.1358, 0.1532, 0.8968], ["Si", 0.6187, 0.4017, 0.6588], ["Si", 0.7441, 0.4154, 0.7349], ["O", 0.7715, 0.9564, 0.8371], ["O", 0.089, 0.289, 0.5584], ["Si", 0.4815, 0.644, 0.6752], ["O", 0.1219, 0.182, 0.7066], ["Sc", 0.6161, 0.9312, 0.7953], ["O", 0.4586, 0.9032, 0.7708], ["Si", 0.8278, 0.6607, 0.5117], ["O", 0.3265, 0.6415, 0.874], ["O", 0.3118, 0.2919, 0.555], ["O", 0.0595, 0.4206, 0.4795], ["Si", 0.2962, 0.5708, 0.7609], ["O", 0.6631, 0.0905, 0.7635], ["Si", 0.2696, 0.7706, 0.8856], ["O", 0.4239, 0.1253, 0.7119], ["Sc", 0.2306, 0.7682, 0.6635], ["Si", 0.2067, 0.2292, 0.5807], ["O", 0.8445, 0.4379, 0.8276], ["O", 0.8311, 0.3123, 0.7496], ["O", 0.0486, 0.8395, 0.6874], ["Sc", 0.6326, 0.4363, 0.5543], ["Sc", 0.559, 0.9687, 0.5328], ["O", 0.9049, 0.8013, 0.8916], ["O", 0.5156, 0.848, 0.5714], ["O", 0.592, 0.0824, 0.8363], ["O", 0.026, 0.5634, 0.8594], ["O", 0.5288, 0.9977, 0.9218], ["O", 0.3307, 0.8431, 0.6189], ["Si", 0.0458, 0.5299, 0.734], ["Sc", 0.9511, 0.2547, 0.7102], ["O", 0.9934, 0.2067, 0.644], ["O", 0.4689, 0.0875, 0.6356], ["O", 0.2092, 0.0486, 0.6563], ["O", 0.4161, 0.511, 0.7465], ["O", 0.7415, 0.3985, 0.6853], ["Si", 0.9319, 0.5454, 0.8216], ["O", 0.5108, 0.7199, 0.7167], ["O", 0.9087, 0.906, 0.445], ["O", 0.7005, 0.067, 0.5404], ["Si", 0.3793, 0.5888, 0.54], ["O", 0.8689, 0.0699, 0.7185], ["O", 0.8224, 0.2785, 0.5424], ["O", 0.1453, 0.609, 0.9806], ["Si", 0.0156, 0.1858, 0.9204], ["Sc", 0.8967, 0.4245, 0.5099], ["O", 0.2204, 0.3477, 0.8648], ["O", 0.5325, 0.7226, 0.6378], ["Si", 0.9854, 0.717, 0.6731], ["Sc", 0.1953, 0.9743, 0.8193], ["O", 0.1484, 0.6339, 0.4454], ["O", 0.2547, 0.5317, 0.5291], ["Sc", 0.6558, 0.2407, 0.7953], ["O", 0.5501, 0.7751, 0.9497], ["Si", 0.4451, 0.7661, 0.6023], ["Si", 0.2433, 0.2087, 0.87], ["O", 0.3665, 0.187, 0.8925], ["O", 0.5481, 0.2823, 0.6686], ["Si", 0.412, 0.8049, 0.7402], ["Si", 0.5217, 0.142, 0.6767], ["Sc", 0.3443, 0.0191, 0.6049], ["O", 0.6121, 0.4831, 0.9745], ["O", 0.4013, 0.7001, 0.5098], ["O", 0.4285, 0.0692, 0.5492], ["O", 0.4849, 0.4954, 0.5358], ["O", 0.3529, 0.8383, 0.9176], ["Sc", 0.2038, 0.511, 0.8574], ["Sc", 0.2722, 0.0473, 0.7163], ["Si", 0.4944, 0.8629, 0.914], ["Sc", 0.0006, 0.9469, 0.7343], ["O", 0.3407, 0.6421, 0.6705], ["O", 0.0537, 0.9395, 0.8504], ["Sc", 0.5285, 0.1535, 0.8936], ["Si", 0.7187, 0.1933, 0.521], ["O", 0.0852, 0.6708, 0.6397], ["Si", 0.1323, 0.1724, 0.6576], ["Sc", 0.9453, 0.6342, 0.5986], ["O", 0.9853, 0.7851, 0.9617], ["Sc", 0.9758, 0.6635, 0.9126], ["O", 0.018, 0.4128, 0.7087], ["O", 0.5193, 0.8797, 0.4761], ["O", 0.6945, 0.4552, 0.8916], ["O", 0.8653, 0.6726, 0.8149], ["Si", 0.449, 0.7543, 0.4691], ["O", 0.5485, 0.5187, 0.6743], ["Sc", 0.568, 0.5545, 0.771], ["O", 0.8423, 0.3879, 0.4541], ["Si", 0.5732, 0.4476, 0.8671], ["O", 0.1064, 0.1022, 0.4453], ["Si", 0.732, 0.0857, 0.8533], ["O", 0.9362, 0.5976, 0.4862], ["O", 0.5302, 0.6604, 0.4446], ["O", 0.5121, 0.104, 0.4739], ["O", 0.9678, 0.6392, 0.7141], ["Sc", 0.9125, 0.8478, 0.8352], ["O", 0.8809, 0.7175, 0.5517], ["O", 0.2052, 0.266, 0.6286], ["O", 0.293, 0.8373, 0.8421], ["O", 0.8259, 0.3524, 0.9888], ["O", 0.3428, 0.7105, 0.7699], ["O", 0.138, 0.7546, 0.9011], ["O", 0.8692, 0.7081, 0.6457], ["O", 0.7526, 0.5393, 0.523], ["O", 0.4746, 0.4529, 0.9038], ["Si", 0.4967, 0.4213, 0.9505], ["Sc", 0.941, 0.3012, 0.5923], ["Si", 0.7287, 0.032, 0.7247], ["O", 0.7157, 0.8937, 0.7385], ["O", 0.579, 0.3168, 0.8456], ["O", 0.3216, 0.8657, 0.7077], ["O", 0.0554, 0.2334, 0.9659], ["O", 0.6536, 0.4128, 0.6117], ["O", 0.9232, 0.8479, 0.7715], ["O", 0.1561, 0.9861, 0.7588], ["O", 0.1699, 0.9721, 0.9546], ["O", 0.9442, 0.0634, 0.925], ["Sc", 0.037, 0.9187, 0.9165], ["O", 0.3832, 0.649, 0.5838], ["Sc", 0.1972, 0.3804, 0.5148], ["O", 0.9345, 0.4651, 0.5781], ["O", 0.6209, 0.3826, 0.7584], ["Sc", 0.8041, 0.3278, 0.8723], ["O", 0.6497, 0.0768, 0.6863], ["O", 0.3377, 0.8068, 0.4433], ["Sc", 0.4488, 0.7169, 0.8328], ["O", 0.2051, 0.0906, 0.5774], ["O", 0.0093, 0.5217, 0.7805], ["O", 0.3711, 0.4507, 0.9727], ["O", 0.7437, 0.5574, 0.7447], ["Sc", 0.7836, 0.7281, 0.7626], ["O", 0.5999, 0.2779, 0.5259], ["O", 0.7965, 0.1912, 0.8273], ["O", 0.2532, 0.5253, 0.8033], ["O", 0.621, 0.7342, 0.7908], ["O", 0.5247, 0.2767, 0.9522], ["Sc", 0.4291, 0.2093, 0.5161], ["O", 0.535, 0.8185, 0.869]]}, "structure_after_r2scan": {"lattice_angstrom": [[11.361, 0.0, 0.0], [0.0, 11.361, 0.0], [0.0, 0.0, 33.166]], "sites_fractional": [["Ge", 0.0035, 0.0066, 0.4203], ["Ge", 0.2123, 0.2107, 0.4319], ["Ge", 0.0292, 0.5403, 0.4444], ["Ge", 0.24, 0.7237, 0.4152], ["Ge", 0.5026, 0.9988, 0.4372], ["Ge", 0.762, 0.2718, 0.4301], ["Ge", 0.4733, 0.5061, 0.4396], ["Ge", 0.8007, 0.7963, 0.4339], ["Ge", 0.1182, 0.3758, 0.3897], ["Ge", 0.3678, 0.1153, 0.3883], ["Ge", 0.1248, 0.8729, 0.3808], ["Ge", 0.3808, 0.6013, 0.3794], ["Ge", 0.6128, 0.3888, 0.3919], ["Ge", 0.872, 0.138, 0.3838], ["Ge", 0.6363, 0.8811, 0.3894], ["Ge", 0.8838, 0.6266, 0.3904], ["Ge", 0.0025, 0.2555, 0.3427], ["Ge", 0.2511, 0.9993, 0.3415], ["Ge", 0.9966, 0.7463, 0.3422], ["Ge", 0.2414, 0.4901, 0.3415], ["Ge", 0.4999, 0.2515, 0.3468], ["Ge", 0.7513, 0.0044, 0.3432], ["Ge", 0.5027, 0.7508, 0.3449], ["Ge", 0.7496, 0.4993, 0.3465], ["Ge", 0.125, 0.125, 0.2997], ["Ge", 0.375, 0.375, 0.2997], ["Ge", 0.125, 0.625, 0.2997], ["Ge", 0.375, 0.875, 0.2997], ["Ge", 0.625, 0.125, 0.2997], ["Ge", 0.875, 0.375, 0.2997], ["Ge", 0.625, 0.625, 0.2997], ["Ge", 0.875, 0.875, 0.2997], ["Ge", 0.0, 0.0, 0.2569], ["Ge", 0.25, 0.25, 0.2569], ["Ge", 0.0, 0.5, 0.2569], ["Ge", 0.25, 0.75, 0.2569], ["Ge", 0.5, 0.0, 0.2569], ["Ge", 0.75, 0.25, 0.2569], ["Ge", 0.5, 0.5, 0.2569], ["Ge", 0.75, 0.75, 0.2569], ["Ge", 0.125, 0.375, 0.2141], ["Ge", 0.375, 0.125, 0.2141], ["Ge", 0.125, 0.875, 0.2141], ["Ge", 0.375, 0.625, 0.2141], ["Ge", 0.625, 0.375, 0.2141], ["Ge", 0.875, 0.125, 0.2141], ["Ge", 0.625, 0.875, 0.2141], ["Ge", 0.875, 0.625, 0.2141], ["Ge", 0.0, 0.25, 0.1713], ["Ge", 0.25, 0.0, 0.1713], ["Ge", 0.0, 0.75, 0.1713], ["Ge", 0.25, 0.5, 0.1713], ["Ge", 0.5, 0.25, 0.1713], ["Ge", 0.75, 0.0, 0.1713], ["Ge", 0.5, 0.75, 0.1713], ["Ge", 0.75, 0.5, 0.1713], ["Ge", 0.125, 0.125, 0.1285], ["Ge", 0.375, 0.375, 0.1285], ["Ge", 0.125, 0.625, 0.1285], ["Ge", 0.375, 0.875, 0.1285], ["Ge", 0.625, 0.125, 0.1285], ["Ge", 0.875, 0.375, 0.1285], ["Ge", 0.625, 0.625, 0.1285], ["Ge", 0.875, 0.875, 0.1285], ["Ge", 0.9923, 0.0054, 0.0854], ["Ge", 0.2491, 0.2506, 0.0857], ["Ge", 0.9992, 0.5011, 0.0879], ["Ge", 0.259, 0.7474, 0.0869], ["Ge", 0.4989, 0.0004, 0.0848], ["Ge", 0.7477, 0.2501, 0.0833], ["Ge", 0.4978, 0.5003, 0.0849], ["Ge", 0.7426, 0.7596, 0.0842], ["Ge", 0.1244, 0.3799, 0.0462], ["Ge", 0.3742, 0.1312, 0.0402], ["Ge", 0.1308, 0.8774, 0.0489], ["Ge", 0.3912, 0.6384, 0.041], ["Ge", 0.5689, 0.3468, 0.0373], ["Ge", 0.8452, 0.0996, 0.0404], ["Ge", 0.6578, 0.917, 0.0406], ["Ge", 0.8861, 0.6373, 0.0455], ["Ge", 0.9721, 0.2608, 0.0143], ["Ge", 0.254, 0.9792, 0.9964], ["Ge", 0.0468, 0.7288, 0.0037], ["Ge", 0.246, 0.5151, 0.0071], ["Ge", 0.5458, 0.1613, 0.9923], ["Ge", 0.7615, 0.0325, 0.9564], ["Ge", 0.5073, 0.7992, 0.0033], ["Ge", 0.8368, 0.5083, 0.9867], ["O", 0.177, 0.5747, 0.7295], ["O", 0.6986, 0.0897, 0.9079], ["O", 0.7562, 0.7492, 0.4829], ["O", 0.3744, 0.8826, 0.0022], ["O", 0.2803, 0.2634, 0.4769], ["O", 0.5083, 0.5407, 0.8354], ["O", 0.8995, 0.2732, 0.9129], ["O", 0.8755, 0.5407, 0.9385], ["O", 0.2238, 0.1276, 0.8336], ["O", 0.7455, 0.1764, 0.4724], ["O", 0.085, 0.1302, 0.8971], ["Si", 0.6085, 0.3979, 0.6623], ["Si", 0.7372, 0.4092, 0.7417], ["O", 0.7536, 0.9644, 0.8369], ["O", 0.0888, 0.2856, 0.5579], ["Si", 0.4757, 0.6437, 0.6775], ["O", 0.1008, 0.179, 0.7062], ["Sc", 0.6003, 0.9263, 0.7969], ["O", 0.4364, 0.8856, 0.7787], ["Si", 0.8254, 0.6576, 0.5123], ["O", 0.3019, 0.6319, 0.8693], ["O", 0.3104, 0.2921, 0.5563], ["O", 0.0602, 0.4213, 0.4805], ["Si", 0.287, 0.5532, 0.761], ["O", 0.6407, 0.0952, 0.7694], ["Si", 0.2582, 0.7595, 0.8864], ["O", 0.4029, 0.1257, 0.7152], ["Sc", 0.2211, 0.7598, 0.6662], ["Si", 0.2054, 0.2247, 0.5807], ["O", 0.8481, 0.4492, 0.8282], ["O", 0.8429, 0.3242, 0.7536], ["O", 0.0229, 0.8481, 0.6883], ["Sc", 0.6366, 0.4323, 0.5575], ["Sc", 0.5576, 0.9704, 0.534], ["O", 0.8968, 0.8136, 0.8919], ["O", 0.4931, 0.8675, 0.5775], ["O", 0.5596, 0.0752, 0.8434], ["O", 0.0236, 0.5765, 0.8576], ["O", 0.4753, 0.9963, 0.9238], ["O", 0.3179, 0.8388, 0.6233], ["Si", 0.0377, 0.5348, 0.7319], ["Sc", 0.9368, 0.2643, 0.7086], ["O", 0.9785, 0.2045, 0.6427], ["O", 0.4498, 0.0873, 0.6388], ["O", 0.1881, 0.0419, 0.657], ["O", 0.41, 0.4988, 0.7469], ["O", 0.7234, 0.3825, 0.6927], ["Si", 0.9303, 0.5586, 0.8197], ["O", 0.4974, 0.7154, 0.7208], ["O", 0.9092, 0.9049, 0.4472], ["O", 0.6999, 0.0668, 0.5403], ["Si", 0.385, 0.5896, 0.5422], ["O", 0.845, 0.0777, 0.7224], ["O", 0.8222, 0.2772, 0.5413], ["O", 0.1373, 0.6103, 0.9832], ["Si", 0.9881, 0.1778, 0.929], ["Sc", 0.8942, 0.4214, 0.5074], ["O", 0.1625, 0.336, 0.8704], ["O", 0.5258, 0.7304, 0.642], ["Si", 0.9695, 0.7229, 0.6735], ["Sc", 0.1885, 0.9688, 0.8177], ["O", 0.1505, 0.6382, 0.448], ["O", 0.2599, 0.5343, 0.5306], ["Sc", 0.5939, 0.2324, 0.805], ["O", 0.5533, 0.7889, 0.9522], ["Si", 0.4358, 0.7691, 0.6064], ["Si", 0.1979, 0.1996, 0.8747], ["O", 0.3099, 0.1849, 0.9036], ["O", 0.5239, 0.2867, 0.6714], ["Si", 0.3942, 0.7932, 0.7445], ["Si", 0.499, 0.1463, 0.6795], ["Sc", 0.349, 0.0095, 0.6012], ["O", 0.5592, 0.4422, 0.9904], ["O", 0.4132, 0.7017, 0.513], ["O", 0.4345, 0.0773, 0.5498], ["O", 0.4894, 0.494, 0.5399], ["O", 0.3455, 0.8008, 0.922], ["Sc", 0.1881, 0.4966, 0.854], ["Sc", 0.2526, 0.042, 0.7146], ["Si", 0.4776, 0.8564, 0.9165], ["Sc", 0.9818, 0.9578, 0.7341], ["O", 0.3358, 0.637, 0.6717], ["O", 0.0461, 0.9367, 0.849], ["Sc", 0.4693, 0.1506, 0.8963], ["Si", 0.7175, 0.1928, 0.5202], ["O", 0.074, 0.6745, 0.6423], ["Si", 0.1155, 0.1669, 0.657], ["Sc", 0.9378, 0.6314, 0.5994], ["O", 0.9787, 0.7864, 0.9616], ["Sc", 0.9681, 0.6723, 0.9112], ["O", 0.0118, 0.4197, 0.7057], ["O", 0.5215, 0.8809, 0.478], ["O", 0.6665, 0.4394, 0.8872], ["O", 0.8571, 0.6814, 0.815], ["Si", 0.453, 0.7543, 0.4709], ["O", 0.5475, 0.5215, 0.6764], ["Sc", 0.5558, 0.5498, 0.7741], ["O", 0.8407, 0.3873, 0.4525], ["Si", 0.5346, 0.4408, 0.8708], ["O", 0.1044, 0.1028, 0.4475], ["Si", 0.699, 0.0781, 0.8594], ["O", 0.9347, 0.5971, 0.4869], ["O", 0.5332, 0.6608, 0.4465], ["O", 0.51, 0.1059, 0.4742], ["O", 0.9566, 0.6445, 0.7146], ["Sc", 0.8985, 0.8566, 0.8338], ["O", 0.8751, 0.7146, 0.5528], ["O", 0.1933, 0.2582, 0.6288], ["O", 0.2859, 0.8407, 0.8466], ["O", 0.8524, 0.3605, 0.9994], ["O", 0.3321, 0.6917, 0.7743], ["O", 0.126, 0.7597, 0.9023], ["O", 0.8557, 0.7049, 0.6456], ["O", 0.7521, 0.5352, 0.5235], ["O", 0.4568, 0.4622, 0.9123], ["Si", 0.4597, 0.4012, 0.9563], ["Sc", 0.9397, 0.2979, 0.5904], ["Si", 0.7059, 0.041, 0.729], ["O", 0.6905, 0.9006, 0.742], ["O", 0.5039, 0.3083, 0.8529], ["O", 0.3042, 0.8556, 0.713], ["O", 0.0513, 0.2213, 0.9702], ["O", 0.6519, 0.405, 0.6159], ["O", 0.9016, 0.857, 0.7711], ["O", 0.1407, 0.9872, 0.7592], ["O", 0.1704, 0.9675, 0.954], ["O", 0.9183, 0.0507, 0.9384], ["Sc", 0.0397, 0.922, 0.9135], ["O", 0.3872, 0.6497, 0.5862], ["Sc", 0.1988, 0.3834, 0.5163], ["O", 0.9313, 0.4633, 0.5802], ["O", 0.6198, 0.3748, 0.769], ["Sc", 0.8042, 0.351, 0.8724], ["O", 0.6271, 0.0851, 0.6911], ["O", 0.3386, 0.8056, 0.4465], ["Sc", 0.4398, 0.7209, 0.8333], ["O", 0.209, 0.0863, 0.576], ["O", 0.0043, 0.5319, 0.7791], ["O", 0.3269, 0.4203, 0.9739], ["O", 0.7288, 0.5536, 0.7485], ["Sc", 0.7687, 0.7298, 0.7625], ["O", 0.6009, 0.2784, 0.5268], ["O", 0.7399, 0.2061, 0.8406], ["O", 0.2387, 0.4879, 0.7999], ["O", 0.6104, 0.7309, 0.7939], ["O", 0.4966, 0.2596, 0.9496], ["Sc", 0.4297, 0.2151, 0.5161], ["O", 0.5246, 0.8184, 0.8717]]}, "definitions": "The barrier for holes is the channel's valence edge less the insulator's, and that for electrons is the insulator's conduction edge less the channel's. By our own rule, the glass's valence edge passes over one filled level for every 20 anions, which in oxides usually puts it 0.2 to 0.7 eV under the highest, and with nitrogen can put it further. Its conduction edge passes over up to as many empty levels that are spread over fewer than ten atoms.", "run_times": ["r²SCAN and HSE06 on the channel's crystal in our DFT code (8 atoms): 44 s on 16 vCPUs (Intel Xeon).", "melt, quench and vibrations of the glass with PET-MAD, 6 runs (110 atoms): 1,724 to 2,504 s each on 4 vCPUs (AMD EPYC).", "r²SCAN relaxation of the glass in our DFT code, 6 runs (110 atoms): 144 to 370 s each on 16 vCPUs (AMD EPYC, Intel Xeon).", "levels of the glass in our DFT code, once with HSE06 and twice with dielectric-dependent PBE0, 6 runs (110 atoms): 204 to 1,012 s each on 16 vCPUs (AMD EPYC).", "melt and quench of the insulator on the channel with PET-MAD, 10 runs (236 atoms): 1,069 to 1,780 s each on 16 vCPUs (AMD EPYC).", "r²SCAN relaxation of the stack in our DFT code, 10 runs (236 atoms): 254 to 833 s each on 16 vCPUs (AMD EPYC, Intel Xeon)."]}